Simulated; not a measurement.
{"formula": "RbBaFeH6", "space_group": "F-43m", "property": "orbital make-up of the electronic states", "method": {"name": "r²SCAN, with Löwdin's projections of the states", "program": "our DFT code", "known_error": "In our tests on 61 crystals, our DFT code and VASP agreed within 0.05 eV on a centre and 1 point on a share nine times in ten, but another choice of orbitals often changes a share by 10 to 60% of itself, and typically moves a centre by 0.1 eV, or by 0.3 for an early metal's d and 0.7 for a metal's p."}, "notes": ["Our DFT code projects the states on free atoms' orbitals, made orthogonal by Löwdin's method, and our own script averages over energy, so counts and shares are approximate.", "A shell's centre is the mean energy of the middle 80% of its filled states, over all its element's atoms, and its marks are the means around their 10% and 90% points. Its count includes its share of the bonds, so a formally empty shell has one too.", "Energies are from the valence-band top, and states are counted down to −12 eV, or −17 for Rb 4p and Ba 5p. A shell may have gaps between its marks, so its centre is a mean and needn't be a level. Weight in a distant band can pull a mark far out, and the centre too.", "The shares of the highest filled and the lowest empty state are means over any states that are degenerate with them. Those within 0.3 eV can differ, since a flatter band nearby can outweigh that state.", "The rest of the states lies in shells that aren't named, such as most elements' outer s, or in no orbital, as between the atoms. Most metals' empty p shells aren't projected on, so their neighbours' counts and shares take in part of that weight.", "The empty d shell of Ba is projected on for the shares, and not for the counts.", "The d shell of Ba is wide enough to take in part of the neighbours' states, so its weight in the filled states can be too high.", "These states are calculated without spin–orbit coupling, which would split Ba 5p and Rb 4p.", "The remaining notes are on the crystal's structure and ground state.", "r²SCAN can choose the wrong magnetic order, or give one to a crystal that really has none.", "r²SCAN puts the magnetic metals Cr, Fe and Co too low in energy beside many of their compounds, so this crystal's energy above the hull may be too high."], "caution": "The crystal's structure or ground state is in some doubt; see the notes after the results.", "structure": {"cell": {"a": 8.03}, "sites": [["Rb", "4a", 0, 0, 0], ["Ba", "4b", 0.5, 0.5, 0.5], ["Fe", "4c", 0.25, 0.25, 0.25], ["H", "24g", 0.0503, 0.25, 0.25]], "relaxed_in": "r²SCAN", "starting_structure": "a calculated one, made by putting other elements into a structure from the Materials Project or the Crystallography Open Database and relaxing it with the learned potential PET-OMat"}, "values": {"filled_shells": {"Rb 4p": {"electrons_per_atom": 6.0, "centre_eV": -10.87, "lower_mark_eV": -10.9, "upper_mark_eV": -10.7}, "Ba 5p": {"electrons_per_atom": 6.0, "centre_eV": -13.13, "lower_mark_eV": -13.2, "upper_mark_eV": -12.8}, "Fe 3d": {"electrons_per_atom": 6.8, "centre_eV": -1.54, "lower_mark_eV": -3.5, "upper_mark_eV": -0.1}, "H 1s": {"electrons_per_atom": 1.4, "centre_eV": -3.04, "lower_mark_eV": -5.2, "upper_mark_eV": -2.2}}, "shares_within_0.3_eV_of_the_valence_band_top_percent": {"Fe 3d": 92, "Ba 5d": 3, "H 1s": 2, "the rest": 3}, "shares_within_0.3_eV_of_the_conduction_band_bottom_percent": {"Fe 3d": 88, "Ba 5d": 6, "H 1s": 1, "the rest": 5}, "shares_of_the_highest_filled_state_percent": {"Fe 3d": 95, "H 1s": 2, "Ba 5d": 1, "the rest": 2}, "shares_of_the_lowest_empty_state_percent": {"Fe 3d": 86, "Ba 5d": 4, "the rest": 10}, "other_spins_edge_below_the_valence_band_top_eV": 0.78, "other_spins_edge_above_the_conduction_band_bottom_eV": 0.27, "top_and_bottom_have_opposite_spins": false}, "ground_state": {"method": "r²SCAN", "program": "our DFT code", "energy_above_hull_meV_per_atom": 2, "magnetic_order": "ferromagnetic", "kind_of_order_is_decided_in_this_method": false}, "notes_on_the_results": {"notes": ["The highest energy at which Rb 4p holds most of the states is −10.80 eV, and the next band begins 4.35 eV above that. The highest energy at which Ba 5p holds most of the states is −13.05 eV, and the next band begins 2.05 eV above that.", "The remaining notes are on the crystal's structure and ground state.", "The magnetic order is undecided, since the lowest states are too close to rank with confidence.", "The gap depends on the order: in r²SCAN and on the same k-points, another state, with opposed spins and no net moment, has a gap that is 0.09 eV wider.", "A distortion to a lower symmetry strains the crystal by up to 0.3% and shifts atoms by up to 0.05 Å, which is averaged out in the structure that is given.", "Without a U, the gap in r²SCAN of a compound with moments on an open d shell can be several times too narrow."]}, "run_times": {"this_property": ["Our DFT code, r²SCAN single point with density of states, 2 runs (18 atoms, 5×5×5 k-mesh, 12×12×12 k-mesh for the density of states, spin-polarised): 1.9 to 2.9 min each on 16 vCPUs (Intel Xeon).", "Of these, the runs added for the analysis of the shells (methods run: r²SCAN) used 46 vCPU-minutes.", "A calculation may also rest on runs that weren't added for it."]}}